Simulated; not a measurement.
{"formula": "CuCl", "space_group": "F-43m", "property": "a first look at the mean thermal expansion and, from orthorhombic up, each axis's", "method": {"name": "quasi-harmonic phonons in a learned potential, starting from the crystal as relaxed in r²SCAN", "program": "the learned potential PET-OMat", "settings": {"potential": "PET-OMat"}, "run_in": "PET-OMat", "in_general": "The potential, not DFT, relaxes the crystal, whose phonons are calculated with it pulled and pushed. Grüneisen's relation gives the expansion, at the volume of 0 K. A potential's phonons can change erratically with strain. Which axis expands most is often wrong. The potential gives the forces and stresses. Our own scripts relax the crystal and take its compliance and force constants by finite differences, phonopy interpolates those, and the scripts sum over the modes."}, "values": {"mean_linear_thermal_expansion_at_300_K_by_a_learned_potential_in_10⁻⁶/K": null, "mean_linear_thermal_expansion_from_300_to_1000_K_by_a_learned_potential_in_10⁻⁶/K": null, "mean_Grüneisen_parameter_at_300_K_by_a_learned_potential": null, "thermal_pressure_coefficient_at_300_K_by_a_learned_potential_in_MPa/K": null, "Reuss_bulk_modulus_at_300_K_by_a_learned_potential_in_GPa": null, "heat_capacity_at_constant_pressure_at_300_K_by_a_learned_potential_in_J/(K·mol_of_atoms)": null, "thermal_expansion_along_a_at_300_K_by_a_learned_potential_in_10⁻⁶/K": null, "thermal_expansion_along_b_at_300_K_by_a_learned_potential_in_10⁻⁶/K": null, "thermal_expansion_along_c_at_300_K_by_a_learned_potential_in_10⁻⁶/K": null}, "structure": {"cell": {"a": 5.357}, "sites": [["Cu", "4a", 0, 0, 0], ["Cl", "4c", 0.25, 0.25, 0.25]], "relaxed_in": "r²SCAN", "starting_structure": "a measured one from the Crystallography Open Database"}, "notes_on_the_results": {"notes": ["Thermal expansion, quasi-harmonic to first order, in the learned potential PET-OMat, which learned PBE. The potential itself relaxed the crystal, to 19.71 Å³ per atom, and every value here is for that structure, which DFT didn't relax. The expansion isn't settled, since some modes change so steeply with strain that the approximation fails by 300 K, as it does near a soft mode or in a very anharmonic crystal. Taken at face value it gives a mean linear coefficient of 9.0 × 10⁻⁶/K. The numbers that follow may be far off, and aren't counted as results. The phonons are on a dense mesh, with the crystal pulled and pushed a little. It leaves out electrons, spins, defects, melting and other changes of phase, and any anharmonicity beyond the modes' shift with strain.", "At 300 K the mean linear coefficient is 9.0 × 10⁻⁶/K. The mean coefficient is 1.8 at 100 K, 7.6 at 200 K, 9.6 at 400 K, 9.8 at 500 K, 10.1 at 700 K, 10.2 at 1000 K and 10.3 at 1300 K, and averages 9.9 from 300 to 1000 K. The modes and the stiffness are kept as at 0 K, so a real crystal's coefficient usually rises further when hot.", "At 300 K the coefficient is the mean Grüneisen parameter, 0.68, times the heat capacity, 2.00 J/(K cm³), over three times the bulk modulus, 50.5 GPa by Reuss's bound, all at the volume that zero-point motion gives at 0 K. The first two multiply to the thermal pressure coefficient, by which the pressure rises at fixed volume: 1.37 MPa/K.", "The lower half of the modes, at 54 cm⁻¹ on average and with 88% of their kinetic energy on Cu, have a Grüneisen parameter of −1.08, and add −7.4 × 10⁻⁶/K to the mean coefficient. For the upper half (200 cm⁻¹, 88% on Cl) those are 2.57 and 16.4.", "Modes with a negative Grüneisen parameter, which stiffen as the crystal swells, take 11.5 × 10⁻⁶/K from the mean coefficient, which is 56% of what the rest adds. They lie at 30 cm⁻¹ on average, with 84% of their kinetic energy on Cu.", "Zero-point motion changes the static crystal's volume by +0.75%, and warming to 300 K by a further +0.30%. That takes the bulk modulus from the static crystal's 52.2 GPa to 49.8. The heat capacity at 300 K is 23.9 J/(K·mol of atoms) at constant volume, and 24.1 at constant pressure."]}, "run_times": {"this_calculation": ["The learned potential PET-OMat, relaxation (2 atoms): 8 s on 4 vCPUs (AMD EPYC).", "The learned potential PET-OMat, relaxation, and quasi-harmonic phonons in supercells (2-atom unit cell): 21 s on 4 vCPUs (AMD EPYC).", "Together these used 1.9 vCPU-minutes."]}}